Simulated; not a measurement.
{"formula": "C2H5ClN6PbS", "space_group": "P2_1/c", "property": "one free layer's structure and bands, and the energy to peel it off the crystal", "method": {"name": "r²SCAN+rVV10, with HSE06 for the gap that is marked so", "program": "dft", "known_error": "In our tests its exfoliation energies lay within the wide scatter of measurements for three crystals and 35% under the one measurement for a fourth, the gaps of 11 monolayers were on average a fifth narrower than tunnelling spectra give on a substrate (which itself narrows them), and the ionisation energies of three dichalcogenides were within 0.15 eV of the usual values on a substrate, so that with the narrow gaps their affinities came out 0.4 to 0.6 eV too large, while wide-gap BN's ionisation energy was 1.5 eV too small. Those tests were all without HSE06."}, "notes": ["Energies are for each Å² that the layer has in the crystal.", "The layers touch through hydrogen atoms and may be held by hydrogen bonds, which hold none of the crystals in our tests.", "The layer's other figures leave out spin–orbit coupling.", "The shortest contact between the crystal's layers is H–Cl.", "The layer was relaxed with about 14 Å of vacuum between its images, keeping its symmetry, and wasn't tested for distortions or unstable vibrations. Its cell is converged to about 0.3% by its stress, with any steps made between relaxations in fixed cells.", "The space group and the ground state are the bulk crystal's, as are the sizes of the errors in the later notes, though their warnings about the method hold for the layer too.", "The remaining notes are on the crystal's structure and ground state.", "Without spin–orbit coupling, the gap in r²SCAN+rVV10 of a halide of Tl or Pb is typically about 10% too narrow.", "With spin–orbit coupling a gap in r²SCAN+rVV10 is usually too narrow, so it needn't be nearer the real one than the gap without."], "caution": "Some of these results are doubtful; see the notes after them.", "values": {"exfoliation_energy_meV_per_Å2": 31.5, "exfoliation_energy_meV_per_atom": 42, "layer_band_gap_eV": 3.48, "layer_gap_is_direct": true, "layer_valence_top_at": "Γ", "layer_conduction_bottom_at": "Γ", "layer_band_gap_hse06_eV": 4.13, "layer_band_gap_with_spin_orbit_eV": 3.15, "layer_ionisation_energy_eV": 4.89, "layer_electron_affinity_eV": 1.4, "layer_magnetic_order": "none", "layer_thickness_between_outermost_nuclei_Å": 8.33, "layer_strain_when_freed_percent": {"least": -2.2, "greatest": -1.5}, "layer_spacing_in_the_crystal_Å": 9.08, "shortest_contact_between_layers_Å": 2.25}, "structure": {"free_layer": {"layer_group_in_its_standard_setting": "p2_1/b11", "cell": {"a": 7.285, "b": 11.17, "gamma": 90.0}, "columns": ["element", "x", "y", "height_Å"], "atoms": [["Pb", 0.3872, 0.3291, -1.419], ["Pb", 0.8872, 0.1709, -1.419], ["Pb", 0.1128, 0.8291, 1.419], ["Pb", 0.6128, 0.6709, 1.419], ["C", 0.2626, 0.5955, -2.505], ["C", 0.7626, 0.9045, -2.505], ["C", 0.3622, 0.7387, -1.188], ["C", 0.8622, 0.7613, -1.188], ["C", 0.1378, 0.2387, 1.188], ["C", 0.6378, 0.2613, 1.188], ["C", 0.2374, 0.0955, 2.505], ["C", 0.7374, 0.4045, 2.505], ["N", 0.1835, 0.539, -3.567], ["N", 0.6835, 0.961, -3.567], ["N", 0.1528, 0.4154, -3.331], ["N", 0.6528, 0.0846, -3.331], ["N", 0.1815, 0.7966, -3.222], ["N", 0.6815, 0.7034, -3.222], ["N", 0.2667, 0.7158, -2.358], ["N", 0.7667, 0.7842, -2.358], ["N", 0.3538, 0.5447, -1.525], ["N", 0.8538, 0.9553, -1.525], ["N", 0.4138, 0.6347, -0.682], ["N", 0.9138, 0.8653, -0.682], ["N", 0.0862, 0.1347, 0.682], ["N", 0.5862, 0.3653, 0.682], ["N", 0.1462, 0.0447, 1.525], ["N", 0.6462, 0.4553, 1.525], ["N", 0.2333, 0.2158, 2.358], ["N", 0.7333, 0.2842, 2.358], ["N", 0.3185, 0.2966, 3.222], ["N", 0.8185, 0.2034, 3.222], ["N", 0.3472, 0.9154, 3.331], ["N", 0.8472, 0.5846, 3.331], ["N", 0.3165, 0.039, 3.567], ["N", 0.8165, 0.461, 3.567], ["H", 0.1856, 0.3688, -4.167], ["H", 0.6856, 0.1312, -4.167], ["H", 0.0763, 0.5851, -3.959], ["H", 0.5763, 0.9149, -3.959], ["H", 0.2754, 0.8218, -3.921], ["H", 0.7754, 0.6782, -3.921], ["H", 0.0166, 0.4014, -3.123], ["H", 0.5166, 0.0986, -3.123], ["H", 0.1543, 0.8722, -2.677], ["H", 0.6543, 0.6278, -2.677], ["H", 0.3457, 0.3722, 2.677], ["H", 0.8457, 0.1278, 2.677], ["H", 0.4834, 0.9014, 3.123], ["H", 0.9834, 0.5986, 3.123], ["H", 0.2246, 0.3218, 3.921], ["H", 0.7246, 0.1782, 3.921], ["H", 0.4237, 0.0851, 3.959], ["H", 0.9237, 0.4149, 3.959], ["H", 0.3144, 0.8688, 4.167], ["H", 0.8144, 0.6312, 4.167], ["S", 0.3966, 0.8778, -0.535], ["S", 0.8966, 0.6222, -0.535], ["S", 0.1034, 0.3778, 0.535], ["S", 0.6034, 0.1222, 0.535], ["Cl", 0.1893, 0.1165, -3.22], ["Cl", 0.6893, 0.3835, -3.22], ["Cl", 0.3107, 0.6165, 3.22], ["Cl", 0.8107, 0.8835, 3.22]], "relaxed_in": "r²SCAN+rVV10"}, "bulk_crystal": {"cell": {"a": 9.494, "b": 11.341, "c": 7.449, "beta": 107.09}, "sites": [["Pb", "4e", 0.1589, 0.1626, 0.4313], ["C", "4e", 0.1203, 0.7404, 0.9232], ["C", "4e", 0.269, 0.6059, 0.8708], ["N", "4e", 0.0695, 0.636, 0.9521], ["N", "4e", 0.1648, 0.5509, 0.9226], ["N", "4e", 0.2483, 0.7238, 0.8734], ["N", "4e", 0.3373, 0.6919, 0.3236], ["N", "4e", 0.3658, 0.0657, 0.2845], ["N", "4e", 0.3848, 0.5551, 0.8309], ["H", "4e", 0.2729, 0.6189, 0.2811], ["H", "4e", 0.3388, 0.0757, 0.1416], ["H", "4e", 0.4192, 0.6683, 0.4421], ["H", "4e", 0.4633, 0.1073, 0.3429], ["H", "4e", 0.445, 0.6041, 0.7643], ["S", "4e", 0.0421, 0.6249, 0.4325], ["Cl", "4e", 0.3521, 0.123, 0.8298]], "relaxed_in": "r²SCAN+rVV10", "starting_structure": "a measured one from the Crystallography Open Database"}}, "ground_state": {"method": "r²SCAN+rVV10", "program": "dft", "energy_above_hull_meV_per_atom": 268, "magnetic_order": "none"}, "notes_on_the_results": {"notes": ["Where the edges lie is less sure than the gap, since other valleys may come close.", "In HSE06, by the DFT code, at the same positions and without spin–orbit coupling, the layer's gap is 4.13 eV, direct or nearly so. The crystal's gap in HSE06 is 4.13 eV.", "In the DFT code's r²SCAN+rVV10, the layer's gap is 3.15 eV with spin–orbit coupling and 3.48 eV without. The edges weren't searched for, so the gap with it may be narrower.", "The lowest empty level lies so near the vacuum's that it may be a diffuse state, which spreads out from the layer's faces. Its depth, and so the gap and the affinity, can depend much on the functional.", "The remaining notes are on the crystal's structure and ground state.", "The ground state's band edges weren't searched for again with spin–orbit coupling, so its gap with that may be too wide."]}, "run_times": {"this_property": ["r²SCAN+rVV10 single point, 12 runs (64 atoms): from 10 s to 18 s (both of those: 18 k-points) on 16 vCPUs (AMD EPYC), summing to 3.0 min.", "r²SCAN+rVV10 relaxation in a fixed cell, 7 runs (64 atoms): from 29 s (6 k-points, cell with vacuum, 6 steps) to 48 s (6 k-points, cell with vacuum, 10 steps) on 16 vCPUs (AMD EPYC), summing to 4.5 min.", "r²SCAN+rVV10 single point with band energies, 4 runs (64 atoms, cell with vacuum): from 29 s (8 k-points, bands at 12 k-points) to 69 s (8 k-points, bands at 42 k-points) on 16 vCPUs (AMD EPYC), summing to 3.2 min.", "HSE06 single point with band energies, 2 runs (64 atoms): 32 s (8 k-points, bands at 2 k-points) and 57 s (4 k-points, bands at 1 k-point, cell with vacuum) on 32 vCPUs (AMD EPYC).", "r²SCAN+rVV10+SOC single point with band energies (64 atoms, 6 k-points, bands at 11 k-points, cell with vacuum): 71 s on 16 vCPUs (AMD EPYC).", "Together these used 3.9 vCPU-hours."]}}